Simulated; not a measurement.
{"formula": "RbCrMo2O8", "space_group": "P-3m1", "property": "relaxed structure and formation energy", "method": {"name": "r²SCAN+U (U = 1 eV on Cr and 2.7 eV on Mo)", "program": "dft", "known_error": "On oxides and halides with a U in our tests, it missed measured formation enthalpies by 0.03 eV per atom and volumes by 1% on average. Its competing phases and elements may have used any of our builds. Put on one zero, their energies agreed within 0.13 meV per atom in nine of ten, but about one magnetic run in fifty ended in another state."}, "notes": ["The hull is built from a list of measured and predicted phases of these elements, in the same method. Most of those were relaxed by a learned potential and then loosely by DFT, which in a few left the potential's cell as it was.", "The energies of the metals with a U, and of O₂, F₂ and Cl₂, each have a shift that is fitted to measured formation enthalpies.", "A label such as O1 counts that element's sites, in the structure's order.", "The formation energy is relative to bcc Rb, Cr's fitted energy, Mo's fitted energy and O₂'s fitted energy.", "Its gap is called direct or indirect in the zone of the magnetic cell, which is twice as large as the crystal's primitive cell and folds its bands.", "In our tests on oxides, the gap in r²SCAN with a U missed measured ones by 0.5 eV on average, and was about as often too wide as too narrow.", "r²SCAN+U can choose the wrong magnetic order, or give one to a crystal that really has none."], "values": {"formation_energy_eV_per_atom": -2.131, "energy_above_hull_meV_per_atom": 0, "band_gap_eV": 2.97, "gap_is_direct": false, "least_direct_gap_eV": 3.09, "density_g_per_cm3": 3.67, "volume_Å3_per_atom": 17.24, "magnetic_order": "antiferromagnetic", "kind_of_order_is_decided_in_this_method": true, "net_moment_μB_per_formula_unit": 0.0, "dimensions_of_bonding": 3, "is_polar": false, "nearest_neighbours_Å": {"Mo–O": 1.72, "Cr–O": 1.96, "Rb–O": 3.01}, "neighbours": {"Rb": "12 O (6 at 3.01 and 6 at 3.28 Å)", "Cr": "6 O at 1.96 Å [CrO₆ octahedron]", "Mo": "4 O (1 at 1.72 and 3 at 1.78 Å) [MoO₄ tetrahedron]", "O1": "1 Mo at 1.72 Å and 3 Rb at 3.28 Å", "O2": "1 Mo at 1.78 Å, 1 Cr at 1.96 Å (Mo–O–Cr 162°) and 1 Rb at 3.01 Å"}, "shortest_distances_of_other_pairs_Å": {"Cr–Mo": 3.69, "Rb–Cr": 3.72, "Rb–Mo": 3.84}, "lowest_mixture_of_other_formulas": [{"formula": "Rb2Mo3O10", "space_group": "C2/c", "share_of_atoms": 0.625, "formation_energy_eV_per_atom": -2.081, "structure_is_from": "the Materials Project"}, {"formula": "Cr2Mo3O12", "space_group": "Pbcn", "share_of_atoms": 0.236, "formation_energy_eV_per_atom": -2.062, "structure_is_from": "the Materials Project"}, {"formula": "Cr2O3", "space_group": "R-3c", "share_of_atoms": 0.139, "formation_energy_eV_per_atom": -2.375, "structure_is_from": "the Materials Project"}], "energy_above_that_mixture_meV_per_atom": -13}, "structure": {"cell": {"a": 5.664, "c": 7.447}, "sites": [["Rb", "1a", 0, 0, 0], ["Cr", "1b", 0, 0, 0.5], ["Mo", "2d", "1/3", "2/3", 0.2709], ["O", "2d", "1/3", "2/3", 0.0395], ["O", "6i", 0.161, 0.839, 0.3447]], "relaxed_in": "r²SCAN+U (U = 1 eV on Cr and 2.7 eV on Mo)", "before_relaxation": {"source": "a calculated one from the Open Quantum Materials Database", "space_group": "P-3m1", "cell": {"a": 5.661, "c": 7.418}, "sites": [["Rb", "1a", 0, 0, 0], ["Cr", "1b", 0, 0, 0.5], ["Mo", "2d", "1/3", "2/3", 0.2637], ["O", "2d", "1/3", "2/3", 0.0281], ["O", "6i", 0.1602, 0.8398, 0.3401]]}}, "notes_on_the_results": {"notes": ["DFT reaches this structure both by itself and after a learned potential has taken the relaxation's first steps. No distortion of lower symmetry was looked for, except any that an order of spins or orbitals brings, so the crystal may be unstable against one.", "Through its 6 O, Cr shares corners with 6 Mo. Through its 4 O, Mo shares corners with 3 Cr. That count leaves out Rb.", "Another structure of this formula, one built by analogy with a form of KCrMo₂O₈, in space group C2/c, lies 5 meV per atom below the crystal, which counts as a tie, and its volume is about 2% larger.", "The relaxed crystal is itself among the listed phases, one from OQMD.", "Occupations of the d shells' natural orbitals, out of 1 for each spin, with U = 1 eV on Cr and 2.7 eV on Mo: Cr, majority 0.97, 0.96 × 2, 0.28 × 2 and minority 0.23 × 2, 0.10, 0.09 × 2; Mo, 0.42 × 2, 0.40, 0.39, 0.38 in both spins."]}, "run_times": {"relaxation_and_ground_state": ["The learned potential PET-OMat, first guess at the structure, which DFT may not use (12 atoms): 13 s on 4 vCPUs (AMD EPYC).", "r²SCAN+U single point, 9 runs: from 5 s (12 atoms, 48 k-points, light settings) to 30 s (12 atoms, 288 k-points, spin-polarised) on 4 vCPUs, summing to 2.7 min.", "r²SCAN+U single point, 2 runs (24 atoms, spin-polarised): 22 s (32 k-points, light settings) and 27 s (144 k-points) on 16 vCPUs.", "r²SCAN+U relaxation, 2 runs (12 atoms, spin-polarised): 24 s (36 k-points, 5 steps) and 28 s (48 k-points, 6 steps) on 4 vCPUs (AMD EPYC).", "r²SCAN+U single point with band energies, 2 runs (24 atoms, 144 k-points, spin-polarised): 20 s (bands at 15 k-points) and 31 s (bands at 75 k-points) on 16 vCPUs (AMD EPYC).", "r²SCAN+U single point with band energies (24 atoms, 144 k-points, bands at 45 k-points, spin-polarised): 4 s on one H100 GPU.", "Together these used 42 vCPU-minutes and 4 s of an H100."]}}